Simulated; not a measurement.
{"formula": "KFe(CO)3(CN)3", "space_group": "R-3", "property": "magnetic ground state among collinear orders", "method": {"name": "r²SCAN+rVV10", "program": "dft", "known_error": "On insulators without a U in our tests, it told rightly whether a magnet has a net moment or is an antiferromagnet in 124 of 135, missed measured ordered moments by 0.4 μB on average, and gave an order to 9 of 22 that really have none. Its competing phases and elements may have used any of our builds. Put on one zero, their energies agreed within 0.13 meV per atom in nine of ten, but about one magnetic run in fifty ended in another state."}, "notes": ["The gap in r²SCAN+rVV10 is typically 20 to 30% too narrow, by our tests."], "structure": {"cell": {"a": 6.718, "c": 36.778}, "sites": [["K", "6c", 0, 0, 0.1674], ["Fe", "6c", 0, 0, 0.4011], ["C", "18f", 0.0044, 0.2278, 0.5671], ["C", "18f", 0.0118, 0.2384, 0.3768], ["O", "18f", 0.0229, 0.3957, 0.3633], ["N", "18f", 0.0043, 0.3647, 0.5479]], "relaxed_in": "r²SCAN+rVV10", "starting_structure": "a measured one from the Crystallography Open Database"}, "values": {"magnetic_order": "none", "kind_of_order_is_decided_in_this_method": true, "net_moment_μB_per_formula_unit": 0.0}, "ground_state": {"method": "r²SCAN+rVV10", "program": "dft", "energy_above_hull_meV_per_atom": 385}, "notes_on_the_results": {"notes": ["Its volume ends 7% smaller than in the measured structure from which it began. The calculation leaves out thermal and zero-point expansion.", "No moments survive from a start with parallel spins."]}}